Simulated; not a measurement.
{"formula": "In2V2O7", "space_group": "Cm", "property": "vacancy", "of": {"defect": "V vacancy", "charge": 0}, "method": {"name": "r²SCAN+U (U = 1 eV on V) supercell, relaxed in a fixed cell", "program": "dft", "known_error": ""}, "notes": ["Only the neutral defect was calculated, though in a crystal with a gap a charged one may cost less.", "An element's sites are numbered in the order in which the structure lists them.", "The remaining notes are on the crystal's structure and ground state.", "The crystal's structure is within 0.1 Å of space group C2/m.", "r²SCAN+U can choose the wrong magnetic order, or give one to a crystal that really has none.", "A U can give moments to a compound with one d electron that really has none, as it does the metal SrVO₃, and VO₂, whose ions really pair.", "With a U, an order of the d orbitals can distort a crystal far more than it really does."], "caution": "Some of these results are doubtful; see the notes after them.", "values": {"formation_energy_with_its_atom_put_in_its_element_eV": null, "element_as": null, "change_of_net_moment_muB": null}, "structure": {"cell": {"a": 6.355, "b": 9.128, "c": 5.142, "beta": 100.13}, "sites": [["In", "4b", 0, 0.187, 0], ["V", "2a", 0.2478, 0, 0.6016], ["V", "2a", 0.7478, 0, 0.397], ["O", "2a", 0.0725, 0, 0.2741], ["O", "2a", 0.5008, 0, 0.5006], ["O", "2a", 0.9277, 0, 0.7229], ["O", "4b", 0.2301, 0.3325, 0.2127], ["O", "4b", 0.2712, 0.1662, 0.7982]], "relaxed_in": "r²SCAN+U (U = 1 eV on V)", "starting_structure": "a calculated one from the Alexandria database"}, "ground_state": {"method": "r²SCAN+U", "program": "dft", "energy_above_hull_meV_per_atom": 26, "magnetic_order": "ferromagnetic", "kind_of_order_is_decided_in_this_method": false}, "notes_on_the_results": {"notes": ["Those differ slightly, which adds to the error of any difference between the runs, and can by itself fail a check.", "Its energy isn't settled. It changes the moments of atoms over 5.1 Å away by up to 0.3 μB, so the supercell has left the crystal's magnetic state. In a supercell of 66 atoms that repeats every 10.3 Å, the calculation gave 6.25 eV for the vacancy on V1, against V's fitted energy. The vacancy is set against the supercell relaxed without it, which lies 0.03 eV under the undistorted crystal. The cell's net moment changed by −5.00 μB. A lone vacancy's energy in this crystal may be very different, so nothing here counts as a value. A learned potential (PET-OMat) gave DFT its first guess. Five further starting structures for DFT, on one of the sites, had a new bond or two between the vacancy's anions, or one anion moved into the empty site. One of the first kind gave the lowest form, though those anions moved apart again. Its lead over the other forms may include the crystal's own gain. Such a starting structure might lower another site too.", "The remaining notes are on the crystal's structure and ground state.", "The crystal's relaxation began in space group C2/m with 11 atoms in the primitive cell, and didn't keep that symmetry.", "The magnetic order is undecided, since the lowest states are too close to rank with confidence.", "The gap depends on the order: in r²SCAN+U and on the same k-points, another state, with opposed spins and no net moment, has a gap that is 0.28 eV wider."]}, "run_times": {"this_property": ["The learned potential PET-OMat, relaxations of a supercell with a vacancy (65 atoms, 2 defect positions): 88 s on 16 vCPUs (AMD EPYC).", "r²SCAN+U relaxation in a fixed cell, 14 runs (65 atoms, 3×3×3 k-mesh, spin-polarised): from 4.3 min (12 steps) to 23 min (41 steps) on 16 vCPUs, summing to 2.7 h.", "r²SCAN+U relaxation in a fixed cell (66 atoms, 3×3×3 k-mesh, spin-polarised, 9 steps): 14 s on one H100 GPU.", "r²SCAN+U single point, 2 runs (11 atoms, spin-polarised): 52 s (162 k-points) and 96 s (384 k-points) on 4 vCPUs (Intel Xeon 6975P-C).", "r²SCAN+U single point, 3 runs (65 atoms, 4×4×4 k-mesh, spin-polarised): 3.5 to 4.0 min each on 16 vCPUs (AMD EPYC), summing to 11 min.", "r²SCAN+U single point (66 atoms, 4×4×4 k-mesh, spin-polarised): 12 s on one H100 GPU.", "r²SCAN+U relaxation in a fixed cell (65 atoms, 3×3×3 k-mesh, spin-polarised, 23 steps): 98 min on 16 vCPUs (AMD EPYC).", "Together these used 73 vCPU-hours and 26 s of an H100.", "Its runs, timed or not, include those on the perfect crystal, but not any shared ones behind its element's energy."]}}